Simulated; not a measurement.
{"formula": "Ca5RhPd4", "space_group": "P4/mmm", "property": "plasma frequency and Fermi velocity", "method": {"name": "r²SCAN", "program": "The DFT code and BoltzTraP2 26.3.1", "known_error": "In our tests on 28 metals, its plasma frequencies missed the measured ones by 13% in the median and were mostly too high, most of all in the magnets Fe and FeSn, at 1.7 and 2.6 times the measured."}, "notes": ["BoltzTraP2 interpolated the bands from 1680 irreducible k-points. The sums over the Fermi surface are at 300 K, without spin–orbit coupling. The plasma frequency is Drude's, unscreened. All electrons are taken to have one mean free path λ, which isn't calculated. Correlations that make electrons heavier are left out."], "structure": {"cell": {"a": 3.522, "c": 16.951}, "sites": [["Ca", "1a", 0, 0, 0], ["Ca", "2g", 0, 0, 0.2025], ["Ca", "2g", 0, 0, 0.4043], ["Rh", "1d", 0.5, 0.5, 0.5], ["Pd", "2h", 0.5, 0.5, 0.1013], ["Pd", "2h", 0.5, 0.5, 0.3025]], "relaxed_in": "r²SCAN", "starting_structure": "a calculated one from the Alexandria database"}, "values": {"plasma_frequency_eV": 4.42, "rms_fermi_velocity_1e5_m_per_s": 7.07, "resistivity_times_mean_free_path_1e-16_ohm_m2": 18.7, "lowest_plasma_frequency_eV": 3.84, "highest_plasma_frequency_eV": 5.41, "resistivity_times_mean_free_path_along_best_axis_1e-16_ohm_m2": 13.3, "resistivity_times_mean_free_path_along_worst_axis_1e-16_ohm_m2": 23.5}, "ground_state": {"method": "r²SCAN", "program": "dft", "energy_above_hull_meV_per_atom": 40, "magnetic_order": "none"}, "notes_on_the_results": {"notes": ["The plasma frequency is 3.84 eV in the ab plane and 5.41 along c, with a root mean square of 4.42. On their own k-mesh, these sums have 0.31 states per eV and atom at the Fermi level.", "The resistivity times λ is 23.5 × 10⁻¹⁶ Ω m² in the ab plane and 13.3 along c, with a harmonic mean of 18.7."]}, "run_times": {"this_property": ["r²SCAN single point with band energies (10 atoms, 256 k-points, bands at 56 k-points): 25 s on 4 vCPUs (AMD EPYC).", "r²SCAN single point with band energies, 9 runs (10 atoms, 256 k-points): from 13 s (bands at 266 k-points) to 28 s (bands at 320 k-points) on 16 vCPUs (AMD EPYC), summing to 3.2 min.", "BoltzTraP2, band interpolation and Boltzmann transport, 5 runs (10 atoms, 8 bands): from 7 s (56 irreducible k-points) to 27 s (1,680 irreducible k-points) on 4 vCPUs (AMD EPYC), summing to 62 s.", "Together these used 58 vCPU-minutes."]}}